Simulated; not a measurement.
{"formula": "TaMnSi", "space_group": "Amm2", "property": "magnetic moments under pressure", "method": {"name": "r²SCAN, from cells of slightly less and more volume with the shape and atoms relaxed, at 0 K", "program": "dft", "known_error": "In our tests of r²SCAN on three strongly magnetic metals, the net moment's fall with pressure was within 12% of the measured one in two of them, but three times too small in YFe₂, and in 29 crystals whose d ln m/d ln V was 1 or more, another meta-GGA found no magnetic order in half, and typically differed by a factor of two in the rest."}, "notes": ["r²SCAN can give V, Cr or Mn moments that are too large, or that the real metal lacks, and may then make it far too soft. In one test, on ten metals in which a third or more of the atoms were of those elements and had at least 1 μB, three bulk moduli were 24 to 43% below the measured ones, and the rest within 18%.", "The values leave out spin–orbit coupling.", "The remaining notes are on the crystal's structure and ground state.", "A non-collinear magnetic order, of which none was calculated, may be lower.", "r²SCAN can give a metal moments that are too large, or that the real one lacks, and can choose the wrong order."], "caution": "The crystal's structure or ground state is in some doubt; see the notes after the results.", "values": {"log_moment_slope_with_log_volume": 2.38, "hydrostatic_bulk_modulus_GPa": 170}, "structure": {"cell": {"a": 3.516, "b": 11.162, "c": 6.441}, "sites": [["Ta", "2a", 0, 0, 0], ["Ta", "4d", 0, 0.2049, 0.3804], ["Mn", "2b", 0.5, 0, 0.3368], ["Mn", "4e", 0.5, 0.1253, 0.7103], ["Si", "2a", 0, 0, 0.5883], ["Si", "4e", 0.5, 0.1669, 0.0848]], "relaxed_in": "r²SCAN", "starting_structure": "a calculated one from the Materials Project"}, "ground_state": {"method": "r²SCAN", "program": "dft", "energy_above_hull_meV_per_atom": 24, "magnetic_order": "antiferromagnetic"}, "notes_on_the_results": {"notes": ["With 2% less and more volume (steps of 0.02 in ln V), and the shape and atoms relaxed, in the same magnetic order, the pressure changes by +3.49 and −3.29 GPa, which is a bulk modulus of 170 GPa. Each 1% of volume changes a by 0.34%, b by 0.35% and c by 0.31%.", "The integral of the spin density's size, which is 1.02 μB per atom, changes by −5.08% when squeezed and by +4.43% when stretched, so d ln m/d ln V is 2.38.", "The remaining notes are on the crystal's structure and ground state.", "The crystal's structure is within 0.1 Å of space group P-62m.", "The crystal's relaxation began in space group Ima2 with 18 atoms in the primitive cell, and ended within 0.03 Å of the higher symmetry of space group Amm2.", "The crystal lies 24 meV per atom above another structure of this formula, one built by analogy with a form of TaFeSi, in space group Pnma."]}, "run_times": {"this_property": ["r²SCAN relaxation in a fixed cell, 8 runs (36 atoms, 180 k-points, spin-polarised): from 1.8 min (3 steps) to 3.8 min (5 steps) on 16 vCPUs (AMD EPYC), summing to 21 min."]}}